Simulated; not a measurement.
{"subject": "A step of wet etching: the Si–O bond of SiF₃–OAs(OH)₂, attacked in water by HF, with 3 further water molecules", "context": "The cluster is a free molecule that stands for one site of arsenic-doped oxide, with no lattice to hold it. The etchant is met in dilute HF. Clusters and etchants are crossed systematically, so this needn't be a workable etch, and one step's rate isn't a film's etch rate.", "cluster_smiles": "O[As](O)[O:2][Si:1](F)(F)F", "etchant_smiles": "[FH:3]", "numbered_atoms": "1 is the centre, 2 leaves it, and 3 or an atom like it attacks. Protons on N, O, S and halogens are free to move, so the names are of the starting forms.", "total_charge": 0, "method": {"search": "A learned potential (OrbMol-v2), with a correction for the solvent that we fitted to DFT, searched at random for the complexes, intermediates and saddles, with protons passing directly or by way of the other molecules. It kept only paths on which the named etchant breaks the named bond, though a water may bind the centre too, and which leave the cluster's other bonds whole. So an attack by another of the molecules, on another bond or on a capping group may be faster. Most of that search ran on a quicker network that we taught to copy the potential, which then refined the lowest. All structures are closed shells, so no path by way of radicals, or of the solid's own electrons and holes, was searched.", "structures_and_vibrations": "B3LYP-D4 in PySCF, in a C-PCM continuum of water with SMD's radii (but at least 2 Å for metals), then converged the lowest candidates, followed each saddle downhill to both its ends by relaxations in short steps, and gave the vibrations, by differences of its forces. Its basis is def2-SVP on H to F, and def2-TZVP on heavier atoms without the main groups' f functions, with diffuse functions on N, chalcogens and halogens. Every structure, vibration and energy here is from DFT or beyond. ", "energies": "Final energies are single points by PySCF, in the def2-TZVPD basis with density fitting, in SMD's continuum of water at 25 °C, with SMD18's radii for Br and I and at least 2 Å for each metal. Elements past Kr have def2's scalar-relativistic core potentials, and there is no other relativity, no spin–orbit coupling and no counterpoise correction. The second continuum is C-PCM, with 1.2 times the van der Waals radii (1.32 Å for H, and at least 2.4 Å for metals) and no surface tensions. The values in a vacuum are on the same structures. There most ions with two or more negative charges don't bind their last electrons, which only the basis holds in. CCSD(T) is a composite estimate of its basis limit in a vacuum, with ωB97M-V's solvation energy added: Hartree–Fock in quadruple zeta, MP2's correlation extrapolated from triple and quadruple zeta (both by PySCF), and Psi4's DLPNO-CCSD(T) less its local MP2 in triple zeta, with its normal cut-offs, but for a tight one on pairs and looser ones on triples. The bases are jun-cc-pV(n+d)Z for H, B to F and Al to Cl, cc-pwCVnZ for the d block, and aug-cc-pwCVnZ less its highest diffuse shell for the heavier p block, with core potentials from Cu on. The d block's outer cores and the heavier p block's d shells are correlated, and other cores are frozen. On 14 small reactions of ours, the local approximation was 0.014 eV (0.6% of their mean size) from canonical CCSD(T) on average, and at most 0.04 eV (3%), and bound every complex a little too weakly.", "charges_and_bond_orders": "Charges, Wiberg's bond orders (both in intrinsic atomic orbitals) and frontier levels are ωB97M-V's in SMD. Atoms are numbered by their lines in that point's own structure, and angles are in degrees.", "free_energies": "A free energy adds to each method's energy the zero-point and thermal terms of a rigid rotor and harmonic oscillator, with Grimme's free-rotor entropy for soft modes, at 1 mol/L. Each state is the lowest arrangement that was found for it, with no symmetry number or entropy of conformers, so values are for one bond. Changes of conformer and of hydrogen bonds, the moves of protons away from an intermediate's centre or within the reactants' and products' complexes, and a metal's uptake of water are all taken to be fast.", "barriers_and_rates": "The barrier is the largest rise in free energy along the path, from the separate reactants, their complex, or any intermediate that is reached before that rise's top. B3LYP-D4, with estimated thermal terms, judges which minima off the path are so reached. But where such a minimum seemed deep enough to raise the barrier, and its way in lay within about 30 kJ/mol of that top, ωB97M-V at 25 °C settles it for all methods. Every method's barrier is along the path that is lowest by ωB97M-V, which needn't be its own lowest. Rates are Eyring's, with no tunnelling or recrossing. The continuum is that of pure water at 25 °C at every temperature, which is a rough stand-in for a hot or concentrated bath, and its own entropy is counted in the energy. Bringing molecules together costs a gas's entropy here, so a barrier from the separate reactants probably grows too fast with temperature, by roughly 15 kJ/mol in 100 K, and these rates give no reliable activation energy."}, "known_errors": "These calculations missed their check against measurements, in every method. On 31 measured rates of molecules in water, ωB97M-V's barriers are 13 kJ/mol (17%) off on average, which is over a hundredfold in rate. It orders 49 of 53 clearly different pairs of molecules' rates rightly, but its differences are about as far off as the measured ones are large. Against 19 etch rates of Si, Ge and their compounds, each taken as one site's barrier, it's 27 kJ/mol (30%) off, and orders only 16 of 21 clear pairs rightly, so it doesn't predict selectivities. Its 22 activation energies are 30 kJ/mol (51%) too low on average. No molecule tested an oxidation, fluoride's attack on Si, or any bond of Si or Ge but Si–O, and nothing tested HfO₂, ZrO₂, a low-k film or any III–V compound but AlN. For Si–O bonds, ωB97M-V's barriers are 13 kJ/mol (19%) too high on average for four methylsiloxanes with H₃O⁺ and OH⁻, but 30 (30%) too low against six etch rates of silica. In our own tests, three new searches in place of the one, with an earlier and less thorough way of following them up, moved 102 barriers by 4 kJ/mol (6%) on average, 13 of them by over 10, and by at most 26. Converging and vibrating the structures again in a triple-zeta basis on every atom moved 21 smaller cases' barriers by 1.2 kJ/mol (1.4%) on average, and by at most 4. The forces leave out the grid's response. Adding it, on a finer grid, moved 34 structures' free energies by 0.3 kJ/mol on average (0.4% of a typical barrier), and by at most 3.", "separate_reactants": {"about": "The zero of every level is the cluster alone at 1 mol/L, and the etchant together with its waters at 1 mol/L, each in the continuum.", "cluster": {"centre": "Si5", "centre's_charge": 2.1, "centre's_neighbours": [{"atoms": "Si5–O4", "group": "O(As), which leaves", "length_ang": 1.585, "bond_order": 0.85, "charge": -0.98, "hydrogen_bonds_accepted": 0}, {"atoms": "Si5–F6", "group": "F", "length_ang": 1.59, "bond_order": 0.65, "charge": -0.57, "hydrogen_bonds_accepted": 0, "angle_from_the_leaving_atom": 114}, {"atoms": "Si5–F7", "group": "F", "length_ang": 1.59, "bond_order": 0.65, "charge": -0.57, "hydrogen_bonds_accepted": 0, "angle_from_the_leaving_atom": 110}, {"atoms": "Si5–F8", "group": "F", "length_ang": 1.59, "bond_order": 0.65, "charge": -0.57, "hydrogen_bonds_accepted": 0, "angle_from_the_leaving_atom": 114}], "highest_filled_eV": -10.45, "lowest_empty_eV": 0.777}, "etchant_with_its_waters": {"molecules": "HF + 3 H₂O", "highest_filled_eV": -11.694}}, "mechanism": "associative: the centre takes a new group, and the bond breaks afterwards", "lowest_path_found": [{"point": "the reactants' complex", "molecules": "AsSiH₂O₃F₃ + HF + 3 H₂O", "free_energy_at_25_C_kJ_per_mol": {"ωB97M-V": 22.4, "PBE0-D3(BJ)": 17.8, "r²SCAN-D4": 14.8, "LC-ωPBE-D3(BJ)": 20.7, "ωB97M-V in C-PCM": 25.6}, "energy_without_thermal_terms_by_ωB97M-V_kJ_per_mol": -28.7, "centre": "Si5", "centre's_charge": 2.1, "centre's_neighbours": [{"atoms": "Si5–O4", "group": "O(As), which leaves", "length_ang": 1.585, "bond_order": 0.85, "charge": -0.97, "hydrogen_bonds_accepted": 1}, {"atoms": "Si5–F6", "group": "F", "length_ang": 1.589, "bond_order": 0.65, "charge": -0.57, "hydrogen_bonds_accepted": 0, "angle_from_the_leaving_atom": 114}, {"atoms": "Si5–F7", "group": "F", "length_ang": 1.59, "bond_order": 0.65, "charge": -0.57, "hydrogen_bonds_accepted": 0, "angle_from_the_leaving_atom": 114}, {"atoms": "Si5–F8", "group": "F", "length_ang": 1.589, "bond_order": 0.66, "charge": -0.57, "hydrogen_bonds_accepted": 0, "angle_from_the_leaving_atom": 110}]}, {"point": "saddle 1", "what": "Between the two ends of its descents, Si5–F9 forms and H15 moves from F9 to O10.", "unstable_mode_per_cm": "107i", "that_mode_mostly_changes": ["Si5–F9", "F9–H15"], "free_energy_at_25_C_kJ_per_mol": {"ωB97M-V": 43.1, "PBE0-D3(BJ)": 42.0, "r²SCAN-D4": 33.6, "LC-ωPBE-D3(BJ)": 45.4, "ωB97M-V in C-PCM": 46.5}, "energy_without_thermal_terms_by_ωB97M-V_kJ_per_mol": -21.8, "centre": "Si5", "centre's_charge": 2.07, "centre's_neighbours": [{"atoms": "Si5–O4", "group": "O(As), which leaves", "length_ang": 1.595, "bond_order": 0.81, "charge": -0.96, "hydrogen_bonds_accepted": 0}, {"atoms": "Si5–F6", "group": "F", "length_ang": 1.618, "bond_order": 0.61, "charge": -0.6, "hydrogen_bonds_accepted": 0, "angle_from_the_leaving_atom": 106}, {"atoms": "Si5–F7", "group": "F", "length_ang": 1.594, "bond_order": 0.64, "charge": -0.57, "hydrogen_bonds_accepted": 0, "angle_from_the_leaving_atom": 119}, {"atoms": "Si5–F8", "group": "F", "length_ang": 1.591, "bond_order": 0.65, "charge": -0.57, "hydrogen_bonds_accepted": 0, "angle_from_the_leaving_atom": 116}, {"atoms": "Si5–F9", "group": "F", "length_ang": 2.405, "bond_order": 0.15, "charge": -0.62, "hydrogen_bonds_accepted": 2, "angle_from_the_leaving_atom": 81}], "other_changing_bonds": [{"atoms": "F9–H15", "length_ang": 1.297, "bond_order": 0.28}, {"atoms": "O10–H15", "length_ang": 1.092, "bond_order": 0.55}]}, {"point": "intermediate 1", "what": "an adduct", "molecules": "AsSiH₂O₃F₄⁻ + H₃O⁺ + 2 H₂O", "free_energy_at_25_C_kJ_per_mol": {"ωB97M-V": -5.2, "PBE0-D3(BJ)": -6.4, "r²SCAN-D4": -13.2, "LC-ωPBE-D3(BJ)": -6.4, "ωB97M-V in C-PCM": -0.8}, "energy_without_thermal_terms_by_ωB97M-V_kJ_per_mol": -71.9, "centre": "Si5", "centre's_charge": 2.03, "centre's_neighbours": [{"atoms": "Si5–O4", "group": "O(As), which leaves", "length_ang": 1.655, "bond_order": 0.7, "charge": -0.96, "hydrogen_bonds_accepted": 0}, {"atoms": "Si5–F6", "group": "F", "length_ang": 1.634, "bond_order": 0.6, "charge": -0.6, "hydrogen_bonds_accepted": 0, "angle_from_the_leaving_atom": 121}, {"atoms": "Si5–F7", "group": "F", "length_ang": 1.711, "bond_order": 0.49, "charge": -0.61, "hydrogen_bonds_accepted": 1, "angle_from_the_leaving_atom": 90}, {"atoms": "Si5–F8", "group": "F", "length_ang": 1.696, "bond_order": 0.51, "charge": -0.64, "hydrogen_bonds_accepted": 0, "angle_from_the_leaving_atom": 93}, {"atoms": "Si5–F9", "group": "F", "length_ang": 1.633, "bond_order": 0.6, "charge": -0.6, "hydrogen_bonds_accepted": 0, "angle_from_the_leaving_atom": 121}]}, {"point": "saddle 2", "what": "Between the two ends of its descents, Si5–O12 forms.", "unstable_mode_per_cm": "82i", "that_mode_mostly_changes": ["Si5–O12"], "free_energy_at_25_C_kJ_per_mol": {"ωB97M-V": 24.7, "PBE0-D3(BJ)": 28.8, "r²SCAN-D4": 16.7, "LC-ωPBE-D3(BJ)": 27.3, "ωB97M-V in C-PCM": 28.0}, "energy_without_thermal_terms_by_ωB97M-V_kJ_per_mol": -43.8, "centre": "Si5", "centre's_charge": 2.02, "centre's_neighbours": [{"atoms": "Si5–O4", "group": "O(As), which leaves", "length_ang": 1.706, "bond_order": 0.62, "charge": -0.91, "hydrogen_bonds_accepted": 1}, {"atoms": "Si5–F6", "group": "F", "length_ang": 1.653, "bond_order": 0.58, "charge": -0.61, "hydrogen_bonds_accepted": 0, "angle_from_the_leaving_atom": 151}, {"atoms": "Si5–F7", "group": "F", "length_ang": 1.686, "bond_order": 0.52, "charge": -0.63, "hydrogen_bonds_accepted": 0, "angle_from_the_leaving_atom": 89}, {"atoms": "Si5–F8", "group": "F", "length_ang": 1.674, "bond_order": 0.54, "charge": -0.63, "hydrogen_bonds_accepted": 0, "angle_from_the_leaving_atom": 88}, {"atoms": "Si5–F9", "group": "F", "length_ang": 1.632, "bond_order": 0.58, "charge": -0.61, "hydrogen_bonds_accepted": 0, "angle_from_the_leaving_atom": 106}, {"atoms": "Si5–O12", "group": "OH₂", "length_ang": 2.789, "bond_order": 0.08, "charge": -0.74, "hydrogen_bonds_accepted": 1, "angle_from_the_leaving_atom": 75}]}, {"point": "intermediate 2", "what": "an adduct", "molecules": "AsSiH₄O₄F₄⁻ + H₃O⁺ + H₂O", "free_energy_at_25_C_kJ_per_mol": {"ωB97M-V": 9.8, "PBE0-D3(BJ)": 16.6, "r²SCAN-D4": 2.0, "LC-ωPBE-D3(BJ)": 9.9, "ωB97M-V in C-PCM": 17.9}, "energy_without_thermal_terms_by_ωB97M-V_kJ_per_mol": -63.5, "centre": "Si5", "centre's_charge": 1.98, "centre's_neighbours": [{"atoms": "Si5–O4", "group": "O(As), which leaves", "length_ang": 1.773, "bond_order": 0.53, "charge": -0.9, "hydrogen_bonds_accepted": 1}, {"atoms": "Si5–F6", "group": "F", "length_ang": 1.668, "bond_order": 0.54, "charge": -0.63, "hydrogen_bonds_accepted": 0, "angle_from_the_leaving_atom": 95}, {"atoms": "Si5–F7", "group": "F", "length_ang": 1.696, "bond_order": 0.5, "charge": -0.64, "hydrogen_bonds_accepted": 0, "angle_from_the_leaving_atom": 90}, {"atoms": "Si5–F8", "group": "F", "length_ang": 1.68, "bond_order": 0.53, "charge": -0.64, "hydrogen_bonds_accepted": 0, "angle_from_the_leaving_atom": 171}, {"atoms": "Si5–F9", "group": "F", "length_ang": 1.684, "bond_order": 0.51, "charge": -0.64, "hydrogen_bonds_accepted": 0, "angle_from_the_leaving_atom": 88}, {"atoms": "Si5–O12", "group": "OH₂", "length_ang": 1.979, "bond_order": 0.34, "charge": -0.69, "hydrogen_bonds_accepted": 0, "angle_from_the_leaving_atom": 86}]}, {"point": "saddle 3", "what": "Between the two ends of its descents, H18 moves from O11 to O4.", "unstable_mode_per_cm": "516i", "that_mode_mostly_changes": ["O4–H18", "O11–H18"], "free_energy_at_25_C_kJ_per_mol": {"ωB97M-V": 1.6, "PBE0-D3(BJ)": 7.7, "r²SCAN-D4": -6.8, "LC-ωPBE-D3(BJ)": 1.1, "ωB97M-V in C-PCM": 8.6}, "energy_without_thermal_terms_by_ωB97M-V_kJ_per_mol": -62.4, "note": "By ωB97M-V, with the thermal terms, it lies under a neighbouring minimum, and so is no barrier from that side.", "centre": "Si5", "centre's_charge": 1.98, "centre's_neighbours": [{"atoms": "Si5–O4", "group": "O(As), which leaves", "length_ang": 1.807, "bond_order": 0.49, "charge": -0.84, "hydrogen_bonds_accepted": 1}, {"atoms": "Si5–F6", "group": "F", "length_ang": 1.664, "bond_order": 0.55, "charge": -0.63, "hydrogen_bonds_accepted": 0, "angle_from_the_leaving_atom": 93}, {"atoms": "Si5–F7", "group": "F", "length_ang": 1.684, "bond_order": 0.51, "charge": -0.63, "hydrogen_bonds_accepted": 0, "angle_from_the_leaving_atom": 88}, {"atoms": "Si5–F8", "group": "F", "length_ang": 1.672, "bond_order": 0.54, "charge": -0.64, "hydrogen_bonds_accepted": 0, "angle_from_the_leaving_atom": 173}, {"atoms": "Si5–F9", "group": "F", "length_ang": 1.68, "bond_order": 0.52, "charge": -0.64, "hydrogen_bonds_accepted": 0, "angle_from_the_leaving_atom": 88}, {"atoms": "Si5–O12", "group": "OH₂", "length_ang": 1.968, "bond_order": 0.35, "charge": -0.69, "hydrogen_bonds_accepted": 0, "angle_from_the_leaving_atom": 87}], "other_changing_bonds": [{"atoms": "O4–H18", "length_ang": 1.239, "bond_order": 0.39}, {"atoms": "O11–H18", "length_ang": 1.183, "bond_order": 0.44}], "other_imaginary_modes_counted_as_real_per_cm": ["47i"]}, {"point": "intermediate 3", "what": "an adduct", "molecules": "AsSiH₅O₄F₄ + 2 H₂O", "free_energy_at_25_C_kJ_per_mol": {"ωB97M-V": -9.7, "PBE0-D3(BJ)": 2.0, "r²SCAN-D4": -8.4, "LC-ωPBE-D3(BJ)": -5.9, "ωB97M-V in C-PCM": -4.0}, "energy_without_thermal_terms_by_ωB97M-V_kJ_per_mol": -82.1, "centre": "Si5", "centre's_charge": 1.99, "centre's_neighbours": [{"atoms": "Si5–O4", "group": "OH(As), which leaves", "length_ang": 1.878, "bond_order": 0.41, "charge": -0.77, "hydrogen_bonds_accepted": 0}, {"atoms": "Si5–F6", "group": "F", "length_ang": 1.679, "bond_order": 0.51, "charge": -0.63, "hydrogen_bonds_accepted": 0, "angle_from_the_leaving_atom": 86}, {"atoms": "Si5–F7", "group": "F", "length_ang": 1.665, "bond_order": 0.55, "charge": -0.63, "hydrogen_bonds_accepted": 0, "angle_from_the_leaving_atom": 175}, {"atoms": "Si5–F8", "group": "F", "length_ang": 1.667, "bond_order": 0.55, "charge": -0.63, "hydrogen_bonds_accepted": 0, "angle_from_the_leaving_atom": 90}, {"atoms": "Si5–F9", "group": "F", "length_ang": 1.671, "bond_order": 0.53, "charge": -0.64, "hydrogen_bonds_accepted": 0, "angle_from_the_leaving_atom": 87}, {"atoms": "Si5–O12", "group": "OH₂", "length_ang": 1.898, "bond_order": 0.4, "charge": -0.7, "hydrogen_bonds_accepted": 0, "angle_from_the_leaving_atom": 86}]}, {"point": "saddle 4", "what": "Between the two ends of its descents, H18 moves from O12 to O10.", "unstable_mode_per_cm": "449i", "that_mode_mostly_changes": ["O12–H18", "O10–H18"], "free_energy_at_25_C_kJ_per_mol": {"ωB97M-V": 2.8, "PBE0-D3(BJ)": 7.7, "r²SCAN-D4": -3.5, "LC-ωPBE-D3(BJ)": 3.1, "ωB97M-V in C-PCM": 15.3}, "energy_without_thermal_terms_by_ωB97M-V_kJ_per_mol": -57.9, "note": "By ωB97M-V, with the thermal terms, it lies under a neighbouring minimum, and so is no barrier from that side.", "centre": "Si5", "centre's_charge": 1.99, "centre's_neighbours": [{"atoms": "Si5–O4", "group": "OH(As), which leaves", "length_ang": 1.973, "bond_order": 0.36, "charge": -0.76, "hydrogen_bonds_accepted": 0}, {"atoms": "Si5–F6", "group": "F", "length_ang": 1.673, "bond_order": 0.54, "charge": -0.63, "hydrogen_bonds_accepted": 0, "angle_from_the_leaving_atom": 87}, {"atoms": "Si5–F7", "group": "F", "length_ang": 1.703, "bond_order": 0.48, "charge": -0.59, "hydrogen_bonds_accepted": 2, "angle_from_the_leaving_atom": 87}, {"atoms": "Si5–F8", "group": "F", "length_ang": 1.677, "bond_order": 0.53, "charge": -0.64, "hydrogen_bonds_accepted": 0, "angle_from_the_leaving_atom": 85}, {"atoms": "Si5–F9", "group": "F", "length_ang": 1.665, "bond_order": 0.55, "charge": -0.63, "hydrogen_bonds_accepted": 0, "angle_from_the_leaving_atom": 180}, {"atoms": "Si5–O12", "group": "OH", "length_ang": 1.784, "bond_order": 0.51, "charge": -0.79, "hydrogen_bonds_accepted": 1, "angle_from_the_leaving_atom": 87}], "other_changing_bonds": [{"atoms": "O10–H18", "length_ang": 1.188, "bond_order": 0.44}, {"atoms": "O12–H18", "length_ang": 1.226, "bond_order": 0.4}]}, {"point": "intermediate 4", "what": "an adduct", "molecules": "AsSiH₄O₄F₄⁻ + H₃O⁺ + H₂O", "free_energy_at_25_C_kJ_per_mol": {"ωB97M-V": 10.2, "PBE0-D3(BJ)": 15.2, "r²SCAN-D4": 4.5, "LC-ωPBE-D3(BJ)": 10.6, "ωB97M-V in C-PCM": 24.7}, "energy_without_thermal_terms_by_ωB97M-V_kJ_per_mol": -53.1, "centre": "Si5", "centre's_charge": 1.98, "centre's_neighbours": [{"atoms": "Si5–O4", "group": "OH(As), which leaves", "length_ang": 1.921, "bond_order": 0.38, "charge": -0.75, "hydrogen_bonds_accepted": 0}, {"atoms": "Si5–F6", "group": "F", "length_ang": 1.682, "bond_order": 0.52, "charge": -0.64, "hydrogen_bonds_accepted": 0, "angle_from_the_leaving_atom": 86}, {"atoms": "Si5–F7", "group": "F", "length_ang": 1.723, "bond_order": 0.47, "charge": -0.59, "hydrogen_bonds_accepted": 2, "angle_from_the_leaving_atom": 87}, {"atoms": "Si5–F8", "group": "F", "length_ang": 1.678, "bond_order": 0.54, "charge": -0.64, "hydrogen_bonds_accepted": 0, "angle_from_the_leaving_atom": 89}, {"atoms": "Si5–F9", "group": "F", "length_ang": 1.67, "bond_order": 0.54, "charge": -0.63, "hydrogen_bonds_accepted": 0, "angle_from_the_leaving_atom": 177}, {"atoms": "Si5–O11", "group": "OH", "length_ang": 1.782, "bond_order": 0.51, "charge": -0.81, "hydrogen_bonds_accepted": 1, "angle_from_the_leaving_atom": 85}], "imaginary_modes_counted_as_real_per_cm": ["218i"]}, {"point": "saddle 5", "what": "Between the two ends of its descents, Si5–O4 breaks.", "unstable_mode_per_cm": "53i", "that_mode_mostly_changes": ["O4–Si5"], "free_energy_at_25_C_kJ_per_mol": {"ωB97M-V": 14.0, "PBE0-D3(BJ)": 17.8, "r²SCAN-D4": 7.2, "LC-ωPBE-D3(BJ)": 16.2, "ωB97M-V in C-PCM": 23.3}, "energy_without_thermal_terms_by_ωB97M-V_kJ_per_mol": -54.3, "centre": "Si5", "centre's_charge": 2.03, "centre's_neighbours": [{"atoms": "Si5–O4", "group": "OH(As), which leaves", "length_ang": 2.711, "bond_order": 0.09, "charge": -0.81, "hydrogen_bonds_accepted": 0}, {"atoms": "Si5–F6", "group": "F", "length_ang": 1.652, "bond_order": 0.58, "charge": -0.61, "hydrogen_bonds_accepted": 0, "angle_from_the_leaving_atom": 76}, {"atoms": "Si5–F7", "group": "F", "length_ang": 1.699, "bond_order": 0.5, "charge": -0.59, "hydrogen_bonds_accepted": 2, "angle_from_the_leaving_atom": 84}, {"atoms": "Si5–F8", "group": "F", "length_ang": 1.673, "bond_order": 0.55, "charge": -0.63, "hydrogen_bonds_accepted": 0, "angle_from_the_leaving_atom": 82}, {"atoms": "Si5–F9", "group": "F", "length_ang": 1.63, "bond_order": 0.59, "charge": -0.61, "hydrogen_bonds_accepted": 0, "angle_from_the_leaving_atom": 177}, {"atoms": "Si5–O12", "group": "OH", "length_ang": 1.703, "bond_order": 0.63, "charge": -0.85, "hydrogen_bonds_accepted": 1, "angle_from_the_leaving_atom": 78}]}, {"point": "the products' complex", "molecules": "SiH₄O₂F₄ + AsH₃O₃ + H₂O", "free_energy_at_25_C_kJ_per_mol": {"ωB97M-V": -17.1, "PBE0-D3(BJ)": -9.3, "r²SCAN-D4": -19.4, "LC-ωPBE-D3(BJ)": -16.7, "ωB97M-V in C-PCM": -4.9}, "energy_without_thermal_terms_by_ωB97M-V_kJ_per_mol": -88.8, "centre": "Si5", "centre's_charge": 2.0, "centre's_neighbours": [{"atoms": "Si5–O4", "group": "OH(As), which leaves", "length_ang": 3.892, "bond_order": 0, "charge": -0.8, "hydrogen_bonds_accepted": 1}, {"atoms": "Si5–F6", "group": "F", "length_ang": 1.669, "bond_order": 0.53, "charge": -0.64, "hydrogen_bonds_accepted": 0}, {"atoms": "Si5–F7", "group": "F", "length_ang": 1.67, "bond_order": 0.54, "charge": -0.63, "hydrogen_bonds_accepted": 0}, {"atoms": "Si5–F8", "group": "F", "length_ang": 1.699, "bond_order": 0.49, "charge": -0.61, "hydrogen_bonds_accepted": 1}, {"atoms": "Si5–F9", "group": "F", "length_ang": 1.666, "bond_order": 0.55, "charge": -0.63, "hydrogen_bonds_accepted": 0}, {"atoms": "Si5–O11", "group": "OH₂", "length_ang": 1.825, "bond_order": 0.45, "charge": -0.71, "hydrogen_bonds_accepted": 0}, {"atoms": "Si5–O12", "group": "OH₂", "length_ang": 1.907, "bond_order": 0.39, "charge": -0.7, "hydrogen_bonds_accepted": 0}]}], "barrier": {"at_25_C_kJ_per_mol": {"ωB97M-V": 43.1, "PBE0-D3(BJ)": 42.0, "r²SCAN-D4": 33.6, "LC-ωPBE-D3(BJ)": 45.4, "ωB97M-V in C-PCM": 46.5}, "range_over_the_methods_kJ_per_mol": 12.9, "that_range_as_percent_of_ωB97M-V's_barrier": 30, "by_ωB97M-V_it_runs": "from the separate reactants to saddle 1", "its_parts_by_ωB97M-V_kJ_per_mol": {"energy_in_a_vacuum": -27.2, "the_continuum": 5.4, "zero_point_energy": 8.8, "thermal_enthalpy": -3.4, "minus_T_times_entropy": 59.5}, "the_same_rise_by_the_structures'_B3LYP-D4_kJ_per_mol": 30.4}, "rates": [{"celsius": 25, "barrier_by_ωB97M-V_kJ_per_mol": 43.1, "log10_of_the_rate_per_second_with_1_mol_per_L_of_etchant": {"ωB97M-V": 5.2, "PBE0-D3(BJ)": 5.4, "r²SCAN-D4": 6.9, "LC-ωPBE-D3(BJ)": 4.8, "ωB97M-V in C-PCM": 4.7}, "log10_of_the_dilute_rate_constant_from_the_separate_reactants_by_ωB97M-V_L_per_mol_s": 5.2}, {"celsius": 80, "barrier_by_ωB97M-V_kJ_per_mol": 54.2, "log10_of_the_rate_per_second_with_1_mol_per_L_of_etchant": {"ωB97M-V": 4.8, "PBE0-D3(BJ)": 5.0, "r²SCAN-D4": 6.2, "LC-ωPBE-D3(BJ)": 4.5, "ωB97M-V in C-PCM": 4.3}}], "another_path": {"mechanism": "associative: the centre takes a new group, and the bond breaks afterwards", "points": ["the reactants' complex", "saddle 1", "intermediate 1", {"point": "saddle 6", "what": "Between the two ends of its descents, Si5–O12 forms and H18 moves from O11 to O4.", "unstable_mode_per_cm": "78i", "that_mode_mostly_changes": ["Si5–O12"], "free_energy_at_25_C_kJ_per_mol": {"ωB97M-V": 24.5, "PBE0-D3(BJ)": 28.1, "r²SCAN-D4": 16.9, "LC-ωPBE-D3(BJ)": 24.9, "ωB97M-V in C-PCM": 29.8}, "energy_without_thermal_terms_by_ωB97M-V_kJ_per_mol": -43.4, "centre": "Si5", "centre's_charge": 2.02, "centre's_neighbours": [{"atoms": "Si5–O4", "group": "O(As), which leaves", "length_ang": 1.71, "bond_order": 0.62, "charge": -0.91, "hydrogen_bonds_accepted": 1}, {"atoms": "Si5–F6", "group": "F", "length_ang": 1.631, "bond_order": 0.59, "charge": -0.61, "hydrogen_bonds_accepted": 0, "angle_from_the_leaving_atom": 107}, {"atoms": "Si5–F7", "group": "F", "length_ang": 1.651, "bond_order": 0.58, "charge": -0.61, "hydrogen_bonds_accepted": 0, "angle_from_the_leaving_atom": 149}, {"atoms": "Si5–F8", "group": "F", "length_ang": 1.671, "bond_order": 0.54, "charge": -0.63, "hydrogen_bonds_accepted": 0, "angle_from_the_leaving_atom": 88}, {"atoms": "Si5–F9", "group": "F", "length_ang": 1.688, "bond_order": 0.52, "charge": -0.63, "hydrogen_bonds_accepted": 0, "angle_from_the_leaving_atom": 89}, {"atoms": "Si5–O12", "group": "OH₂", "length_ang": 2.844, "bond_order": 0.07, "charge": -0.74, "hydrogen_bonds_accepted": 1, "angle_from_the_leaving_atom": 74}], "other_changing_bonds": [{"atoms": "O4–H18", "length_ang": 1.496, "bond_order": 0.2}, {"atoms": "O11–H18", "length_ang": 1.04, "bond_order": 0.62}]}, "intermediate 3", "saddle 4", "intermediate 4", "saddle 5", "the products' complex"], "barrier_at_25_C_kJ_per_mol": {"ωB97M-V": 43.1, "PBE0-D3(BJ)": 42.0, "r²SCAN-D4": 33.6, "LC-ωPBE-D3(BJ)": 45.4, "ωB97M-V in C-PCM": 46.5}}, "net_reaction": {"about": "That bond's reaction with the neutral reagent, between separate molecules in the continuum with no explicit water, each at 1 mol/L but for water, which is pure. Against eight measured equilibria, ωB97M-V's net reactions are 28 kJ/mol (109%) too favourable for the four in which HF replaces a borate's OH, and 6 (47%) off on average for the rest. Against the NBS tables (Wagman et al., J. Phys. Chem. Ref. Data 11, Suppl. 2, 1982), ωB97M-V in SMD hydrates a lone HF 14 kJ/mol (43%) too weakly, and a water 4 kJ/mol (16%) too strongly, which by itself makes the side with HF too high.", "smiles": "F + O[As](O)O[Si](F)(F)F >> F[Si](F)(F)F + O[As](O)O", "free_energy_at_25_C_kJ_per_mol": {"ωB97M-V": -14.2, "PBE0-D3(BJ)": -15.7, "r²SCAN-D4": -21.1, "LC-ωPBE-D3(BJ)": -12.7, "CCSD(T)": -18.5, "ωB97M-V in C-PCM": -14.4}, "energy_without_thermal_terms_by_ωB97M-V_kJ_per_mol": -2.0}, "other_saddles_or_held_points": {"about": "These are the structures' own B3LYP-D4 energies, with no thermal terms, above the reactants' complex. None is on the paths above.", "list": [{"between": ["intermediate 1", "an adduct"], "is_a_saddle": true, "energy_kJ_per_mol": -16.7, "changing_bonds_ang": ["O–H 1.15", "O–H 1.28"]}, {"between": ["the products' complex", "intermediate 3"], "is_a_saddle": true, "energy_kJ_per_mol": -6.6, "changing_bonds_ang": ["O–Si 2.97"]}, {"between": ["intermediate 3", "an adduct"], "is_a_saddle": true, "energy_kJ_per_mol": 0.3, "changing_bonds_ang": ["Si–O 3.06"]}, {"between": ["the reactants' complex", "an adduct"], "is_a_saddle": true, "energy_kJ_per_mol": 15.1, "changing_bonds_ang": ["Si–O 2.25", "F–H 1.13", "O–H 1.23"]}, {"between": ["an adduct", "an adduct"], "is_a_saddle": true, "energy_kJ_per_mol": 19.0, "changing_bonds_ang": ["O–H 1.22", "F–H 1.52", "F–H 1.17", "O–H 1.20", "O–H 1.17"]}, {"between": ["intermediate 2", "an adduct"], "is_a_saddle": true, "energy_kJ_per_mol": 22.0, "changing_bonds_ang": ["Si–F 2.51", "F–H 1.04", "O–H 1.36"]}]}, "starts_in_the_search": 9896, "doubts": ["Some of these results are doubtful; see the notes after them."], "series": ["SiF₃ bound to a glass's dopant through O, in which what changes is the group that leaves", "SiF₃–OAs(OH)₂ with each etchant"], "structures_ang": {"the separate cluster": ["O -0.667 -0.196 -1.754", "As 0.953 0.480 -1.353", "O 1.578 -1.188 -1.124", "O 0.561 0.790 0.455", "Si -0.602 0.320 1.424", "F -2.008 0.992 1.106", "F -0.264 0.712 2.927", "F -0.859 -1.249 1.426", "H -1.231 0.500 -2.134", "H 2.539 -1.161 -0.973"], "the reactants' complex": ["O 2.072 1.608 1.119", "As 1.449 0.235 2.066", "O -0.269 0.655 2.282", "O 1.162 -0.905 0.561", "Si 1.723 -0.921 -0.922", "F 1.140 0.221 -1.859", "F 3.305 -0.783 -1.004", "F 1.361 -2.295 -1.635", "F -1.732 1.312 0.078", "O -1.205 -2.427 0.845", "O 0.333 2.992 -0.381", "O -2.063 -0.758 -0.995", "H 1.399 2.106 0.566", "H -0.745 0.928 1.461", "H -1.904 0.349 -0.439", "H -1.054 -3.339 0.549", "H -0.313 -2.028 0.912", "H -0.466 2.422 -0.359", "H 0.621 2.988 -1.307", "H -3.000 -0.889 -1.214", "H -1.814 -1.471 -0.327"], "saddle 1": ["O 1.432 2.111 0.713", "As 1.407 0.854 1.966", "O -0.389 0.832 2.382", "O 1.146 -0.557 0.822", "Si 0.982 -2.143 0.859", "F 2.190 -2.682 1.791", "F -0.253 -2.764 1.653", "F 1.315 -2.912 -0.493", "F -0.889 -1.607 -0.554", "O -1.844 0.427 0.250", "O 0.333 -0.386 -2.583", "O -0.376 1.883 -1.337", "H 0.752 2.021 -0.007", "H -0.597 1.506 3.052", "H -1.447 -0.529 -0.098", "H -1.384 0.610 1.129", "H -1.432 1.096 -0.381", "H -0.125 -0.938 -1.902", "H -0.101 -0.601 -3.423", "H -0.633 2.633 -1.895", "H -0.089 1.146 -1.944"], "intermediate 1": ["O 0.770 -2.123 -0.712", "As 2.022 -0.776 -0.638", "O 1.307 0.301 -1.935", "O 1.063 -0.014 0.664", "Si 1.293 1.433 1.432", "F 2.105 1.522 2.846", "F -0.148 1.184 2.320", "F 2.736 1.749 0.597", "F 0.650 2.808 0.829", "O -2.091 -0.630 1.800", "O -1.356 0.782 -1.992", "O -1.702 -1.342 -0.624", "H 1.055 -2.834 -1.312", "H 1.855 0.269 -2.738", "H -1.868 -1.083 0.361", "H -1.999 -1.367 2.425", "H -1.369 -0.002 2.026", "H -1.545 1.592 -1.491", "H -0.368 0.715 -2.026", "H -0.760 -1.721 -0.670", "H -1.653 -0.462 -1.163"], "saddle 2": ["O -1.899 0.244 -1.179", "As -0.741 1.624 -1.470", "O 0.172 0.652 -2.721", "O 0.387 1.145 -0.120", "Si 0.238 1.478 1.547", "F -0.296 1.068 3.057", "F -1.275 2.163 1.255", "F 1.563 0.483 1.789", "F 1.016 2.890 1.801", "O 0.624 -2.688 0.098", "O 1.751 -0.761 -1.052", "O -1.112 -0.931 1.155", "H -2.813 0.570 -1.244", "H 0.638 1.257 -3.324", "H 1.332 -1.626 -0.623", "H -0.054 -2.153 0.595", "H 1.193 -3.091 0.774", "H 1.328 0.020 -0.525", "H 1.324 -0.607 -1.932", "H -1.824 -1.143 1.777", "H -1.553 -0.593 0.341"], "intermediate 2": ["O -1.712 -0.554 0.517", "As -1.669 0.109 -1.232", "O -1.190 -1.448 -2.021", "O 0.050 0.595 -1.027", "Si 0.587 2.065 -0.196", "F 0.942 2.901 -1.596", "F -1.015 2.619 -0.160", "F 1.054 3.315 0.824", "F 2.124 1.383 -0.096", "O 0.088 -2.592 0.862", "O 1.613 -1.328 -0.693", "O 0.168 1.092 1.475", "H -2.626 -0.591 0.850", "H -1.927 -1.763 -2.571", "H 2.385 -0.959 -0.226", "H 0.388 -2.625 1.784", "H -0.653 -1.936 0.843", "H 0.977 -0.504 -0.891", "H 1.070 -1.908 -0.009", "H -0.587 0.456 1.349", "H -0.066 1.676 2.215"], "saddle 3": ["O -1.769 -0.451 0.550", "As -1.723 0.137 -1.211", "O -1.316 -1.479 -1.907", "O 0.032 0.594 -1.011", "Si 0.581 2.093 -0.164", "F 0.939 2.869 -1.592", "F -1.022 2.607 -0.140", "F 1.059 3.381 0.790", "F 2.097 1.381 -0.021", "O 0.010 -2.545 0.945", "O 1.525 -1.294 -0.755", "O 0.119 1.180 1.517", "H -2.680 -0.456 0.891", "H -1.902 -1.650 -2.664", "H 2.328 -0.946 -0.329", "H 0.324 -2.546 1.862", "H -0.709 -1.873 0.914", "H 0.809 -0.366 -0.915", "H 1.041 -1.852 -0.057", "H 0.864 0.702 1.920", "H -0.608 0.514 1.377"], "intermediate 3": ["O -1.484 -0.962 -1.497", "As -0.560 0.279 -2.491", "O -1.570 1.689 -2.081", "O 0.677 0.576 -1.085", "Si 1.843 -0.725 -0.395", "F 1.456 -1.625 -1.759", "F 2.764 -1.944 0.267", "F 3.132 0.016 -1.148", "F 1.964 0.235 0.967", "O -0.791 1.915 0.618", "O -0.808 -0.171 2.436", "O 0.301 -1.501 0.393", "H -1.729 -1.714 -2.065", "H -1.620 1.848 -1.111", "H -0.886 1.271 1.358", "H -0.507 2.751 1.018", "H -0.466 -1.472 -0.244", "H -0.033 -1.049 1.219", "H -1.654 -0.547 2.728", "H 0.263 1.167 -0.376", "H -0.293 -0.037 3.249"], "saddle 4": ["O -0.912 -0.911 2.223", "As -0.733 -2.267 1.096", "O 1.084 -2.122 0.943", "O -1.121 -1.241 -0.456", "Si -1.514 0.614 -1.003", "F -2.996 0.422 -0.251", "F -0.813 1.093 0.474", "F -2.073 -0.085 -2.421", "F -1.849 2.175 -1.473", "O 2.029 0.010 -0.347", "O 1.720 2.048 1.337", "O 0.133 0.668 -1.687", "H -0.777 -0.045 1.777", "H 1.455 -2.956 0.604", "H 2.075 0.739 0.337", "H 1.733 -0.806 0.147", "H 0.204 0.344 -2.598", "H 1.107 0.316 -1.032", "H -1.383 -1.846 -1.172", "H 0.755 1.969 1.223", "H 1.877 1.879 2.279"], "intermediate 4": ["O -2.379 1.005 0.309", "As -2.482 -0.737 0.599", "O -1.986 -1.229 -1.090", "O -0.730 -0.877 1.352", "Si 0.850 0.165 1.679", "F 1.259 -1.031 2.789", "F 0.242 1.282 0.517", "F 0.013 1.007 2.863", "F 2.257 1.036 1.903", "O 0.794 1.770 -2.180", "O 1.576 -0.788 0.359", "O 0.528 -0.829 -1.826", "H -1.444 1.307 0.235", "H -2.263 -2.147 -1.261", "H -0.676 -1.705 1.862", "H 0.071 2.250 -2.613", "H 0.641 1.885 -1.222", "H 2.535 -0.672 0.282", "H 0.587 0.127 -2.131", "H -0.439 -0.992 -1.618", "H 1.045 -0.826 -0.808"], "saddle 5": ["O -0.492 -1.331 2.033", "As -0.485 -2.612 0.784", "O 1.281 -2.314 0.325", "O -1.144 -1.602 -0.588", "Si -1.661 1.057 -0.706", "F -2.921 0.434 0.162", "F -0.778 1.102 0.745", "F -2.449 0.613 -2.113", "F -2.035 2.644 -0.732", "O 1.952 0.036 -0.472", "O 1.888 1.520 1.644", "O -0.163 0.958 -1.511", "H -0.518 -0.434 1.635", "H 1.610 -3.028 -0.248", "H 2.322 2.385 1.568", "H 1.714 -0.909 -0.162", "H -0.235 0.764 -2.458", "H 1.101 0.406 -0.934", "H -1.977 -2.000 -0.895", "H 0.934 1.703 1.559", "H 2.058 0.607 0.365"], "the products' complex": ["O -1.107 -2.127 -0.443", "As -2.704 -1.259 -0.196", "O -2.566 -0.300 -1.693", "O -1.933 -0.047 0.970", "Si 1.242 0.952 -1.047", "F 2.354 1.366 0.127", "F 1.250 2.480 -1.721", "F 0.011 0.435 -2.098", "F 2.414 0.345 -2.064", "O 1.591 -0.863 2.352", "O 1.049 -0.644 -0.183", "O -0.124 1.600 0.115", "H -1.048 -2.895 0.152", "H -1.650 0.027 -1.850", "H 2.541 -0.800 2.543", "H 1.194 -0.121 2.837", "H -0.568 2.401 -0.208", "H -0.846 0.963 0.440", "H 1.298 -0.697 0.796", "H -2.626 0.390 1.496", "H 0.227 -1.207 -0.326"], "saddle 6": ["O -1.037 0.494 -2.919", "As 0.555 -0.150 -2.374", "O 1.114 1.345 -1.467", "O -0.073 -0.914 -0.833", "Si 0.820 -1.961 0.182", "F 0.616 -3.470 -0.403", "F 1.802 -2.169 1.493", "F -0.493 -1.983 1.216", "F 2.203 -1.619 -0.724", "O -1.130 1.352 2.045", "O -2.141 0.225 0.082", "O 1.279 0.666 1.170", "H -1.489 1.019 -2.235", "H 1.846 1.766 -1.950", "H -2.821 -0.416 0.357", "H -0.169 1.185 1.824", "H -1.247 2.315 2.029", "H -1.330 -0.303 -0.298", "H -1.778 0.737 0.950", "H 1.344 1.029 0.255", "H 2.129 0.852 1.597"]}, "notes_on_the_results": {"doubts": ["For intermediate 4: a further imaginary mode of 218i cm⁻¹ remained, though it was pushed along that mode and relaxed again."]}, "run_times": ["search by a learned potential (OrbMol-v2) plus a model of solvation, 2 runs (11 to 21 atoms): 238 to 1,131 s each on 16 vCPUs (AMD EPYC).", "convergence of saddles, with the descents to their ends, by B3LYP-D4 in C-PCM water, in PySCF, 12 runs (21 atoms): 269 to 1,218 s each on 8 vCPUs (AMD EPYC).", "relaxation of the lowest candidates by B3LYP-D4 in C-PCM water, in PySCF, 9 runs (21 atoms): 58 to 426 s each on 8 vCPUs (AMD EPYC, Intel Xeon).", "vibrations by B3LYP-D4 in C-PCM water, in PySCF, 13 runs (21 atoms): 532 to 860 s each on 16 vCPUs (AMD EPYC, Intel Xeon).", "search by a learned potential (OrbMol-v2) plus a model of solvation, 4 runs (2 to 10 atoms): 11 to 242 s each on 4 vCPUs (AMD EPYC, Intel Xeon).", "relaxation of the lowest candidates by B3LYP-D4 in C-PCM water, in PySCF, 5 runs (2 to 11 atoms): 12 to 187 s each on 4 vCPUs (AMD EPYC, Intel Xeon).", "vibrations by B3LYP-D4 in C-PCM water, in PySCF, 5 runs (2 to 11 atoms): 7 to 276 s each on 4 vCPUs (AMD EPYC, Intel Xeon).", "def2-TZVPD single points in PySCF, in four functionals in SMD water, and in ωB97M-V also in C-PCM and a vacuum, 17 runs (2 to 21 atoms): 11 to 983 s each on 4 vCPUs (AMD EPYC, Intel Xeon)."]}